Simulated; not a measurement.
{"formula": "RbNaS", "space_group": "P4/nmm", "property": "point defect", "of": {"defect": "Sm on Na's site"}, "method": {"name": "DD-RSH-CAM supercell at one k-point, with the atoms held where r²SCAN+rVV10 left them after a search in PBEsol, and corrected for its size, with the 4f electrons of Sm held in the core, as many as Sm³⁺ has", "program": "VASP 6.6.1, with our DFT code for the band gap and the permittivities, and pydefect 0.10.1 for the correction", "known_error": "This sort of defect wasn't checked systematically, but donors' levels deeper than 0.1 eV were 0.4 eV from measured ones on average, and anion vacancies' 0.2 eV; any level at which the 4f shell of Sm gains or loses an electron is missing, and so is any charge that needs one."}, "notes": ["Charges from +2 to 0 were calculated, in a supercell of 48 atoms whose images lie 12.0 Å apart. There, at one mean-value k-point, away from Γ, VASP relaxed ten defect structures with PBEsol, and then, with r²SCAN+rVV10, the best at each charge that the defect held. A relaxation stops, often at its first step in the second functional, once it is predicted to gain under 4 meV more in the first or 8 meV in the second, and that gain is counted. One that runs out of steps may have up to 50 meV left. The size correction (after Kumagai and Oba) uses a static permittivity of 6.9 to 7.6 by axis.", "The 4f electrons of Sm are held in the core, so any band edge, level or trapping that they would bring is left out.", "Only the nearest neighbours are listed, so longer bonds may be left out.", "The remaining notes are on the crystal's structure and ground state.", "The gap in r²SCAN+rVV10 is typically 20 to 30% too narrow, by our tests."], "caution": "Some of these results are doubtful; see the notes after them.", "values": {"host_band_gap_eV": 4.77, "stable_charges": [2, 1, 0], "further_charges_may_be_stable": true, "transition_levels": [{"charges": "+2/+1", "above_valence_band_eV": 3.87, "below_conduction_band_eV": 0.89}, {"charges": "+1/0", "above_valence_band_eV": null, "below_conduction_band_eV": null}]}, "structure": {"origin_choice": 2, "cell": {"a": 4.664, "c": 7.508}, "sites": [["Rb", "2c", 0.25, 0.25, 0.3509], ["Na", "2a", 0.75, 0.25, 0], ["S", "2c", 0.25, 0.25, 0.7943]], "relaxed_in": "r²SCAN+rVV10", "starting_structure": "a measured one from the Crystallography Open Database"}, "ground_state": {"method": "r²SCAN+rVV10", "program": "our DFT code", "energy_above_hull_meV_per_atom": 0, "magnetic_order": "none"}, "notes_on_the_results": {"notes": ["VASP then ran DD-RSH-CAM on two of the defect's structures and on the perfect cell, with the atoms held. Those are the states that were stable in r²SCAN or might become so, and the hybrid hasn't tested any other charge. The valence-band top is the perfect cell's highest level, moved by r²SCAN's step from its k-point to the true top, and the gap of 4.8 eV is DD-RSH-CAM's by our DFT code. DD-RSH-CAM's share of exact exchange falls from 100% at short range to 30% at long range, which is the inverse of the crystal's electronic permittivity, and is half way between at 0.4 Å.", "As the Fermi level rises through the gap, the defect's charge goes from +2 to +1, then 0. (+2/+1) lies 3.87 eV above the valence-band top and 0.89 eV below the conduction-band bottom. (+1/0) isn't settled: at a charge of 0, a further electron may well be held like the one before it, but this method can't show by how much. It isn't known whether the defect can turn negative.", "Counting from the valence-band top, the study from r²SCAN+rVV10's energies, in HSE06's gap of 3.5 eV, has (+2/+1) at 2.45 eV; (+1/0) not settled. That puts (+2/+1) 1.02 eV below HSE06's conduction-band bottom. That study's energy at a charge of +1 isn't plain r²SCAN's, whose self-interaction tends to spread a carrier. The trapped electron's energy is taken from its orbital, as calculated in the same structure without that carrier. Not all of that study's levels are settled.", "At a charge of +2, it has 4 S at 2.65 Å and 4 Na at 3.45 Å, where Na had 4 S at 2.80 Å and 4 Na at 3.30 Å. At a charge of +1, with one unpaired electron and 75% of the atoms' spin on one Sm, it has 4 S at 2.72 Å and 4 Na at 3.46 Å, where Na had 4 S at 2.80 Å and 4 Na at 3.30 Å.", "With self-interaction taken out, the study in r²SCAN traps an electron 1.02 eV from the conduction-band bottom, at a charge of +1. Methods can differ by half an eV or more on such a carrier, even on one structure.", "The remaining notes are on the crystal's structure and ground state.", "Learned potentials relaxed some other structures of this formula and put them higher, and DFT didn't calculate them, so one may still be lower."]}, "run_times": {"this_property": ["Our DFT code, r²SCAN DFPT permittivity and Born charges with their ground state (6 atoms, 75 k-points, further k-points of its own for the field's response): 13 s on 4 vCPUs (AMD EPYC).", "Our DFT code, RPA@r²SCAN dielectric matrix at one q-point with its ground state (6 atoms, 4 k-points, 681 empty bands, 150 eV screening cutoff): 18 s on 16 vCPUs (Intel Xeon).", "Our DFT code, DD-RSH-CAM single point (6 atoms, 75 k-points): 19 s on 16 vCPUs (Intel Xeon).", "Our DFT code, DD-RSH-CAM's screened stand-in single point with band energies (6 atoms, 75 k-points, bands at 1 k-point): 25 s on 16 vCPUs (Intel Xeon).", "Our DFT code, r²SCAN single point, 2 runs (6 atoms): 6 s (75 k-points) and 9 s (256 k-points) on 4 vCPUs (AMD EPYC).", "Our DFT code, r²SCAN single point with band energies, 3 runs (6 atoms, 75 k-points): from 4 s (bands at 5 k-points) to 10 s (bands at 63 k-points) on 4 vCPUs (AMD EPYC), summing to 22 s.", "Our DFT code, HSE06 single point (6 atoms, 32 k-points): 8 s on 16 vCPUs (Intel Xeon).", "Our DFT code, r²SCAN single point with band energies (6 atoms, 128 k-points, bands at 4 k-points): 5 s on 4 vCPUs (Intel Xeon).", "Our DFT code, r²SCAN DFPT Γ-point phonons, permittivity and Born charges with their ground state (6 atoms, 75 k-points, further k-points of its own for the field's response): 22 s on 4 vCPUs (Intel Xeon).", "pydefect, finite-size charge corrections, 11 runs: 2 to 4 s each on 4 vCPUs, summing to 29 s.", "Its runs, timed or not, include those on the perfect crystal, and the semilocal search for the defect's structures."]}}